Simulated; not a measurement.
{"material": "amorphous SiO₂/largely crystalline HfO₂ with an oxide layer of 50% Al and 50% Ge", "family": "dipole layers between amorphous silica and largely crystalline hafnia", "design": {"dopant": "Ge", "codopant": "Al", "share": 50}, "added_cations_1e14_per_cm2": {"Al": 3.63, "Ge": 3.63}, "method": "Learned potentials made this structure. NEP89 quenched the two films, and PET-MAD relaxed them, and then, with every mass set to 25 u, melted the middle of the stack at 5000 K, held it at 3200 K for 4.5 ps, cooled it to 1400 K in 9 ps and then to 100 K, and relaxed it. r²SCAN at 500 eV (PAW, Γ point, dipole correction) then relaxed it for up to 12 steps, towards 0.12 eV/Å. Atoms tagged 0 stayed where the potentials put them, and those tagged 2 moved as one body. The undoped stacks' and crystalline oxides' values were calculated beforehand in the DFT code, with the same PAW files. A threshold shift is the vacuum step of a blank, which is the same stack with a layer of HfO₂, less this stack's.", "check_against_measurements": "This method missed its check: for six elements, differences between mean shifts were 0.32 V off, where 0.25 was allowed and predicting no change gives 0.44. That supports a large change's direction, and not its size. The other quantities are unchecked. Measured with Al alone, in other stacks: +40 mV for each 10¹⁴/cm² (Suarez-Segovia et al., IEEE Electron Device Letters), and +0.12 V for 0.56 nm of its oxide (Zheng et al., IEEE Transactions on Electron Devices, 2022). No measured shift was compared for Ge.", "limits": "There is no silicon channel, gate metal or fixed charge, and the layer was put at the interface by hand. The potentials have no explicit long-range electrostatics. PET-MAD's energies favour large dipoles more than r²SCAN's do, so it probably exaggerates differences between layers. The slab's free faces can set its gap. The melt's height is fixed by an assumed volume for each oxide, which the added thickness mostly repeats.", "note": "This is one small glass. Its step scatters from glass to glass by 0.6 to 1.2 V, depending on the layer, so only the mean of many is a prediction. A state's shares are as the DFT code divides it among the atoms, and another division would give other shares.", "zero_of_the_shifts": "The blank only adds HfO₂ to HfO₂, which should shift nothing, yet its vacuum step lies 0.26 ± 0.05 V from that of the stack with no layer, for an unknown cause. So the zero of these shifts is unsure by about that much, and those from the blank were mostly more negative than the measured ones.", "threshold_shift_of_all_cells_V": {"mean": 0.237, "standard_error": 0.084, "cells": 124, "mean_from_the_stack_with_no_layer": 0.502}, "r2SCAN": {"vacuum_step_hafnia_less_silica_eV": -2.201, "slab_gap_eV": 3.996, "highest_filled_state_shares": {"Si": 0.03, "O": 0.95, "Hf": 0.01, "Al": 0.01, "Ge": 0.0}, "lowest_empty_state_shares": {"Si": 0.0, "O": 0.41, "Hf": 0.57, "Al": 0.0, "Ge": 0.02}, "threshold_shift_V": 0.953, "largest_force_left_eV_per_angstrom": 0.049, "dopants": {"Al": {"effective_coordination_number": 4.03, "oxygen_bond_angstrom": 1.793, "share_of_its_oxygens_on_Si": 0.31, "share_of_its_oxygens_on_Hf": 0.46}, "Ge": {"effective_coordination_number": 4.63, "oxygen_bond_angstrom": 1.806, "share_of_its_oxygens_on_Si": 0.22, "share_of_its_oxygens_on_Hf": 0.61}}, "Si_O_Si_bridges": 44, "oxygens_on_one_Si": 8, "O_O_bonds": 0}, "structure_from_the_learned_potentials": {"cell_angstrom": [10.5, 10.5, 29.0], "elements": "Si O O O O O O Si O Si O O Si O Si Si O O O O O O O Si O Si Si Si O Si O O Si O Si O O O Si Si O O O O O O Si Si O O O O O O Si Si O O O O O Si Si O O O O Si O Si O Si Hf O O Hf O O Hf Hf Hf O O Hf O O Hf O O O O O O Hf Hf O O Hf O O O O O O O O Hf O O Hf O O Hf Hf O O Hf O O O O O O Hf O Hf O O O Hf O O O Hf Hf Hf Hf O O O O O Hf Hf Al O Ge Al O O O Ge O Al O Al O Ge O O O O Ge O O O", "tags": "1110101010101110100110010101011000111110100101100001110011010011010000012111122211122211212122121112111211122212212212112221211112122121212122221111111111111111111111", "positions_angstrom": [[6.864, 3.891, 11.877], [2.329, 10.192, 11.486], [1.031, 6.034, 13.66], [4.388, 4.452, 6.223], [2.378, 7.454, 11.64], [7.135, 4.186, 6.156], [2.069, 2.393, 12.185], [8.097, 5.47, 6.532], [5.422, 3.371, 11.32], [2.338, 1.19, 5.968], [6.216, 1.394, 9.942], [5.652, 2.505, 7.601], [5.619, 7.431, 9.793], [7.049, 6.655, 9.952], [10.275, 5.524, 12.793], [0.326, 8.301, 8.593], [8.089, 8.826, 11.763], [5.387, 7.601, 8.201], [7.51, 8.94, 7.134], [6.182, 10.209, 13.016], [3.965, 6.032, 13.003], [2.685, 3.723, 7.936], [7.8, 0.941, 7.725], [1.482, 3.558, 11.226], [9.202, 10.196, 5.579], [4.848, 2.019, 10.614], [0.176, 9.542, 5.91], [3.32, 6.15, 11.499], [9.549, 5.746, 5.831], [2.075, 0.828, 12.605], [9.588, 6.569, 11.754], [5.148, 8.707, 5.939], [6.307, 1.23, 8.372], [0.181, 9.492, 7.525], [1.652, 8.791, 11.115], [6.48, 5.181, 12.756], [9.525, 8.14, 9.564], [4.452, 6.482, 10.398], [7.348, 5.212, 9.272], [5.132, 10.328, 6.196], [7.71, 2.926, 12.916], [1.743, 5.409, 5.996], [5.978, 4.854, 8.437], [2.558, 4.782, 11.08], [0.517, 6.892, 7.802], [3.643, 2.046, 9.533], [5.527, 6.263, 13.46], [0.481, 6.482, 6.228], [0.49, 7.967, 5.443], [2.345, 2.781, 5.51], [3.814, 0.568, 5.65], [5.728, 8.806, 10.652], [1.611, 8.648, 9.5], [0.17, 4.214, 11.89], [2.765, 4.144, 6.365], [6.256, 7.944, 6.87], [7.711, 4.22, 10.508], [6.032, 7.688, 12.978], [8.501, 5.274, 8.107], [4.341, 1.115, 11.782], [6.557, 0.323, 5.533], [7.849, 10.387, 6.464], [6.512, 8.947, 12.103], [0.171, 8.88, 11.738], [1.267, 0.123, 5.338], [1.165, 2.786, 9.798], [5.297, 0.058, 7.821], [2.272, 2.344, 8.681], [1.971, 1.234, 7.551], [5.749, 4.013, 7.047], [7.004, 6.656, 6.252], [9.381, 8.073, 11.196], [9.998, 2.187, 23.227], [6.98, 9.173, 17.763], [9.441, 1.546, 17.384], [0.56, 5.388, 19.436], [9.642, 9.723, 15.448], [3.601, 3.936, 23.653], [2.158, 7.435, 22.132], [4.749, 5.684, 23.219], [3.025, 3.976, 17.609], [6.284, 6.004, 18.036], [0.62, 0.607, 13.315], [9.997, 5.686, 23.235], [5.998, 5.685, 21.634], [6.04, 0.434, 23.601], [3.06, 0.38, 18.2], [5.036, 4.168, 16.65], [8.849, 7.438, 23.662], [2.178, 3.189, 15.825], [8.852, 0.443, 23.661], [1.993, 0.576, 20.015], [8.85, 3.935, 23.657], [4.747, 9.182, 23.225], [0.371, 9.386, 19.514], [0.748, 9.18, 21.65], [6.799, 2.028, 18.01], [8.551, 2.094, 19.212], [2.608, 7.005, 16.234], [0.792, 3.938, 23.6], [7.027, 7.557, 19.966], [4.598, 0.52, 19.556], [7.278, 3.582, 20.027], [3.276, 9.183, 21.838], [3.124, 0.57, 13.878], [1.485, 7.409, 19.694], [2.918, 7.663, 18.054], [8.528, 2.188, 21.838], [0.792, 0.436, 23.6], [7.414, 7.437, 22.128], [10.08, 0.806, 19.792], [3.6, 7.434, 23.652], [9.999, 9.186, 23.237], [5.186, 5.807, 19.628], [8.527, 9.189, 21.85], [3.272, 5.685, 21.836], [8.39, 10.407, 16.759], [0.755, 2.186, 21.644], [1.267, 4.927, 17.689], [7.262, 0.569, 20.035], [0.746, 5.689, 21.648], [3.279, 2.184, 21.843], [6.041, 3.941, 23.6], [5.977, 2.336, 16.145], [3.601, 0.433, 23.656], [5.767, 9.233, 19.384], [4.43, 7.677, 19.724], [4.508, 3.777, 19.346], [4.202, 9.245, 17.816], [7.415, 0.438, 22.133], [3.522, 5.777, 18.463], [8.526, 5.688, 21.847], [6.04, 7.431, 23.596], [8.07, 7.294, 18.145], [7.412, 3.938, 22.128], [5.654, 2.247, 19.66], [4.747, 2.185, 23.232], [9.935, 2.724, 15.081], [6.001, 2.191, 21.649], [9.42, 8.933, 18.299], [0.791, 7.437, 23.61], [6.001, 9.181, 21.643], [2.163, 3.934, 22.127], [2.164, 0.434, 22.129], [4.899, 0.786, 13.343], [10.046, 3.433, 19.506], [0.914, 2.208, 19.766], [0.55, 2.274, 16.4], [1.952, 3.758, 20.057], [7.96, 6.387, 16.377], [1.607, 2.163, 18.061], [6.451, 5.411, 16.288], [9.112, 5.12, 13.836], [3.106, 1.764, 15.289], [1.66, 9.399, 18.012], [1.874, 7.089, 14.698], [1.514, 0.762, 15.899], [8.623, 3.545, 14.341], [1.6, 8.732, 14.376], [5.522, 6.23, 15.058], [4.808, 2.097, 14.529], [7.294, 3.838, 15.556], [0.676, 10.112, 14.752], [9.365, 6.19, 19.082], [4.032, 1.657, 16.937], [7.131, 0.827, 15.614]]}, "structure_after_r2SCAN": {"cell_angstrom": [10.5, 10.5, 29.0], "elements": "Si O O O O O O Si O Si O O Si O Si Si O O O O O O O Si O Si Si Si O Si O O Si O Si O O O Si Si O O O O O O Si Si O O O O O O Si Si O O O O O Si Si O O O O Si O Si O Si Hf O O Hf O O Hf Hf Hf O O Hf O O Hf O O O O O O Hf Hf O O Hf O O O O O O O O Hf O O Hf O O Hf Hf O O Hf O O O O O O Hf O Hf O O O Hf O O O Hf Hf Hf Hf O O O O O Hf Hf Al O Ge Al O O O Ge O Al O Al O Ge O O O O Ge O O O", "tags": "1110101010101110100110010101011000111110100101100001110011010011010000012111122211122211212122121112111211122212212212112221211112122121212122221111111111111111111111", "positions_angstrom": [[6.864, 3.77, 11.858], [2.207, 10.152, 11.431], [0.976, 5.899, 13.562], [4.388, 4.452, 6.223], [2.459, 7.408, 11.646], [7.135, 4.186, 6.156], [1.962, 2.301, 12.189], [8.097, 5.47, 6.532], [5.391, 3.292, 11.352], [2.338, 1.19, 5.968], [6.211, 1.364, 9.944], [5.652, 2.505, 7.601], [5.588, 7.335, 9.781], [7.037, 6.598, 9.97], [10.185, 5.381, 12.756], [0.326, 8.301, 8.593], [8.053, 8.699, 11.78], [5.387, 7.601, 8.201], [7.51, 8.94, 7.134], [6.103, 10.038, 13.038], [3.974, 5.852, 12.942], [2.685, 3.723, 7.936], [7.8, 0.941, 7.725], [1.415, 3.476, 11.207], [9.202, 10.196, 5.579], [4.829, 1.955, 10.611], [0.176, 9.542, 5.91], [3.312, 6.044, 11.458], [9.549, 5.746, 5.831], [1.929, 0.737, 12.581], [9.468, 6.425, 11.737], [5.148, 8.707, 5.939], [6.307, 1.23, 8.372], [0.181, 9.492, 7.525], [1.638, 8.686, 11.12], [6.523, 5.041, 12.781], [9.525, 8.112, 9.571], [4.424, 6.342, 10.329], [7.352, 5.168, 9.271], [5.132, 10.328, 6.196], [7.725, 2.77, 12.855], [1.743, 5.409, 5.996], [5.978, 4.854, 8.437], [2.476, 4.71, 11.068], [0.517, 6.892, 7.802], [3.63, 2.047, 9.539], [5.51, 6.08, 13.461], [0.481, 6.482, 6.228], [0.49, 7.967, 5.443], [2.345, 2.781, 5.51], [3.814, 0.568, 5.65], [5.656, 8.662, 10.714], [1.613, 8.576, 9.508], [0.07, 4.086, 11.841], [2.765, 4.144, 6.365], [6.256, 7.944, 6.87], [7.682, 4.135, 10.482], [6.027, 7.525, 13.052], [8.501, 5.274, 8.107], [4.314, 1.003, 11.732], [6.557, 0.323, 5.533], [7.849, 10.387, 6.464], [6.474, 8.778, 12.14], [0.168, 8.67, 11.779], [1.267, 0.123, 5.338], [1.13, 2.729, 9.773], [5.297, 0.058, 7.821], [2.272, 2.344, 8.681], [1.971, 1.234, 7.551], [5.749, 4.013, 7.047], [7.004, 6.656, 6.252], [9.343, 7.949, 11.191], [9.904, 1.755, 23.216], [6.914, 8.779, 17.755], [9.364, 1.129, 17.364], [0.461, 4.972, 19.439], [9.602, 9.389, 15.371], [3.506, 3.504, 23.643], [2.064, 7.003, 22.121], [4.654, 5.252, 23.209], [2.982, 3.606, 17.606], [6.252, 5.581, 18.028], [0.5, 0.447, 13.315], [9.902, 5.254, 23.225], [5.904, 5.253, 21.624], [5.946, 0.002, 23.591], [2.987, -0.001, 18.168], [4.975, 3.816, 16.627], [8.754, 7.006, 23.652], [2.115, 2.882, 15.837], [8.758, 0.011, 23.651], [1.923, 0.168, 19.998], [8.755, 3.503, 23.647], [4.653, 8.75, 23.215], [0.304, 8.965, 19.486], [0.654, 8.748, 21.64], [6.726, 1.66, 18.008], [8.472, 1.67, 19.202], [2.445, 6.704, 16.21], [0.697, 3.506, 23.59], [6.929, 7.129, 19.947], [4.524, 0.128, 19.522], [7.201, 3.152, 20.034], [3.182, 8.751, 21.827], [3.009, 0.416, 13.804], [1.407, 6.998, 19.681], [2.834, 7.283, 18.031], [8.433, 1.756, 21.828], [0.698, 0.005, 23.59], [7.319, 7.005, 22.118], [10.005, 0.383, 19.773], [3.506, 7.003, 23.642], [9.905, 8.754, 23.227], [5.132, 5.44, 19.605], [8.432, 8.757, 21.84], [3.178, 5.253, 21.826], [8.334, 10.005, 16.705], [0.66, 1.754, 21.634], [1.212, 4.545, 17.717], [7.174, 0.151, 20.023], [0.652, 5.258, 21.638], [3.184, 1.752, 21.833], [5.947, 3.51, 23.59], [5.949, 1.994, 16.129], [3.506, 0.001, 23.646], [5.687, 8.845, 19.355], [4.348, 7.295, 19.709], [4.436, 3.398, 19.347], [4.125, 8.862, 17.781], [7.32, 0.006, 22.123], [3.509, 5.416, 18.379], [8.431, 5.256, 21.837], [5.946, 6.999, 23.586], [7.998, 6.9, 18.127], [7.317, 3.506, 22.118], [5.568, 1.857, 19.647], [4.653, 1.753, 23.222], [9.846, 2.491, 15.137], [5.907, 1.759, 21.639], [9.37, 8.516, 18.26], [0.696, 7.005, 23.599], [5.907, 8.749, 21.633], [2.068, 3.502, 22.117], [2.069, 0.002, 22.119], [4.792, 0.587, 13.284], [9.957, 3.015, 19.506], [0.827, 1.789, 19.751], [0.484, 1.96, 16.399], [1.87, 3.333, 20.055], [7.865, 6.06, 16.341], [1.518, 1.77, 18.049], [6.358, 5.069, 16.25], [9.105, 4.93, 13.873], [3.045, 1.484, 15.287], [1.583, 9.027, 17.994], [1.8, 6.892, 14.653], [1.448, 0.459, 15.875], [8.598, 3.341, 14.319], [1.641, 8.548, 14.33], [5.429, 5.944, 15.059], [4.747, 1.811, 14.551], [7.227, 3.529, 15.515], [0.62, 9.864, 14.688], [9.278, 5.772, 19.059], [3.965, 1.316, 16.934], [7.072, 0.465, 15.614]]}, "run_times": ["melt and quench of 2 cells with the learned potential PET-MAD, 64 runs (166 atoms): 2,075 to 5,449 s each on 4 vCPUs (AMD EPYC, Intel Xeon).", "r²SCAN relaxation, 128 runs (166 atoms): 101 to 726 s each on 16 vCPUs (AMD EPYC, Intel Xeon).", "HSE06 single point, 4 runs (166 atoms): 355 to 490 s each on 16 vCPUs (AMD EPYC)."]}